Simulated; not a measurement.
{"formula": "As2S5", "space_group": "Fdd2", "property": "electronic permittivity and Born charges", "method": {"name": "HSE06 perturbation theory, with the ions held, on the structure from r²SCAN+rVV10", "program": "dft", "known_error": "In our tests of HSE06 on 19 crystals without moments, the electronic permittivity was typically 2% from the measured one, and at worst 35% too low."}, "notes": ["Those differ slightly, which adds to the error of any difference between the runs, and can by itself fail a check.", "The indices and the reflectance, at normal incidence, hold well below the gap and above the vibrations, and the polarisability is by Clausius and Mossotti's relation. A single permittivity is a mean over directions, and the single index and the reflectance follow from the mean electronic permittivity. The principal indices are listed lowest first, and the birefringence is their spread.", "Tensors have x along a and y in the plane of a and b, and a Born tensor is that of the atom at its site's listed position, with a row for each direction of the field. An element's sites are numbered in the structure's order.", "The structure's stability wasn't tested in HSE06.", "The remaining notes are on the crystal's structure and ground state.", "The gap in r²SCAN+rVV10 is typically 20 to 30% too narrow, by our tests."], "caution": "Some of these results are doubtful; see the notes after them.", "values": {"electronic_permittivity": 5.08, "refractive_index": 2.25, "principal_refractive_indices": [1.981, 2.19, 2.554], "birefringence": 0.573, "reflectance_below_the_gap": 0.149, "electronic_polarisability_Å3_per_formula_unit": 26.5, "electronic_permittivity_tensor": [[4.79, 0, 0], [0, 6.52, 0], [0, 0, 3.92]], "born_charges_e": [{"site": "As", "mean": 2.1, "tensor": [[1.26, 0.78, 0.85], [0.34, 3.51, 0.01], [0.25, 0.4, 1.54]]}, {"site": "S1", "mean": -1.22, "tensor": [[-0.56, -0.49, 0], [-1.23, -2.3, 0], [0, 0, -0.81]]}, {"site": "S2", "mean": -0.78, "tensor": [[-0.46, -0.15, -0.41], [0.52, -1.36, -0.44], [-0.09, -0.21, -0.5]]}, {"site": "S3", "mean": -0.71, "tensor": [[-0.51, -0.21, 0.58], [0.06, -1.0, -0.41], [0.33, -0.08, -0.63]]}]}, "measured": ["Measured on As2S5 (amorphous): refractive index 2.2 (at 633 nm)."], "structure": {"cell": {"a": 10.82, "b": 22.8, "c": 6.249}, "sites": [["As", "16b", 0.0808, 0.0623, 0], ["S", "8a", 0, 0, 0.2463], ["S", "16b", 0.0248, 0.1501, 0.1467], ["S", "16b", 0.0815, 0.4423, 0.2496]], "relaxed_in": "r²SCAN+rVV10", "starting_structure": "a calculated one from the Open Quantum Materials Database"}, "ground_state": {"method": "r²SCAN+rVV10", "program": "dft", "energy_above_hull_meV_per_atom": 65, "magnetic_order": "none"}, "notes_on_the_results": {"notes": ["The field's k-mesh was a little too coarse. So HSE06's response is corrected by two thirds of the change that r²SCAN shows from that mesh to a converged one, since HSE06's electronic permittivity changed by about that share in our tests. Uncorrected, the mean electronic permittivity is 4.96."]}, "run_times": {"this_property": ["HSE06 single point (14 atoms, 15 k-points): 27 s on 16 vCPUs (AMD EPYC).", "HSE06 DFPT permittivity and Born charges with their ground state (14 atoms, 15 k-points): 15 min on 32 vCPUs (AMD EPYC).", "r²SCAN DFPT permittivity and Born charges with their ground state (14 atoms, 15 k-points): 74 s on 16 vCPUs (AMD EPYC).", "r²SCAN DFPT permittivity and Born charges with their ground state (14 atoms, 48 k-points, further k-points of its own for the field's response): 19 s on 16 vCPUs (AMD EPYC).", "Together these used 8.5 vCPU-hours."]}}